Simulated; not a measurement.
{"formula": "Ba5In2Al2IrO13Cl", "space_group": "P6_3/mmc", "property": "band gap and magnetic moments under pressure", "method": {"name": "r²SCAN, from cells of slightly less and more volume with the shape and atoms relaxed, at 0 K", "program": "dft", "known_error": "In our tests of r²SCAN on nine mostly stiff crystals without moments, the gap's dE/d ln V was on average 1.0 eV from the measured one and its dE/dP 7 meV per GPa, though a soft crystal's error per GPa can be many times that, and those tests say nothing of a magnet's slopes."}, "notes": ["The slopes leave out spin–orbit coupling, which can change them.", "The remaining notes are on the crystal's structure and ground state.", "With spin–orbit coupling a gap in r²SCAN is usually too narrow, so it needn't be nearer the real one than the gap without.", "The magnetic orders were compared without spin–orbit coupling, which is strong on Ir, and can change which is lowest.", "r²SCAN can choose the wrong magnetic order, or give one to a crystal that really has none."], "caution": "Some of these results are doubtful; see the notes after them.", "structure": {"cell": {"a": 5.874, "c": 25.231}, "sites": [["Ba", "2b", 0, 0, 0.25], ["Ba", "4f", "1/3", "2/3", 0.0399], ["Ba", "4f", "1/3", "2/3", 0.6307], ["In", "4e", 0, 0, 0.1122], ["Al", "4f", "1/3", "2/3", 0.1817], ["Ir", "2a", 0, 0, 0], ["O", "2c", "1/3", "2/3", 0.25], ["O", "12k", 0.1548, 0.3096, 0.5474], ["O", "12k", 0.1734, 0.3468, 0.1551], ["Cl", "2d", "1/3", "2/3", 0.75]], "relaxed_in": "r²SCAN", "starting_structure": "a measured one from the Crystallography Open Database"}, "values": {"gap_slope_with_pressure_meV_per_GPa": null, "gap_slope_with_log_volume_eV": null, "least_direct_gap_slope_with_log_volume_eV": null, "log_moment_slope_with_log_volume": null, "hydrostatic_bulk_modulus_GPa": null}, "ground_state": {"method": "r²SCAN", "program": "dft", "energy_above_hull_meV_per_atom": 0, "band_gap_eV": 0.56, "band_gap_with_spin_orbit_eV": 0.32, "magnetic_order": "antiferromagnetic"}, "notes_on_the_results": {"notes": ["Under pressure the cell's shape doesn't follow smoothly, so the numbers that follow may be far off, and don't count as results. With 2% less and more volume (steps of 0.02 in ln V), and the shape and atoms relaxed, in the same magnetic order, the pressure changes by +2.16 and −2.07 GPa, which is a bulk modulus of 106 GPa. Each 1% of volume changes a by 0.37% and c by 0.26%. The r²SCAN gap changes by +4 meV when squeezed and by +6 meV when stretched. Those make no single slope. The squeezed side alone gives a dE/d ln V of −0.21 eV and the stretched side 0.32, and neither counts as a result. The least direct gap changes by +8 meV when squeezed and by −23 meV when stretched. Those make no single slope. The squeezed side alone gives a dE/d ln V of −0.40 eV and the stretched side −1.16, and neither counts as a result. The integral of the spin density's size, which is 0.09 μB per atom, changes by −0.28% when squeezed and by +0.56% when stretched, so d ln m/d ln V is 0.21.", "Its elastic constants didn't settle whether the structure is mechanically stable, and these results are for it with its symmetry kept.", "The remaining notes are on the crystal's structure and ground state.", "The ground state's band edges weren't searched for again with spin–orbit coupling, so its gap with that may be too wide.", "Without a U, the gap in r²SCAN of a compound with moments on an open d shell can be several times too narrow.", "By the formula's charges, its Ir has four 5d electrons, and in an octahedron spin–orbit coupling usually leaves such an ion with no moment (J = 0). So the real crystal may well have no moments on Ir, and no order of them. In our tests K₂OsBr₆ and Ba₂YIrO₆ kept their moments even with the coupling, though both are really non-magnetic (Warzanowski et al., doi:10.1103/PhysRevB.108.125120, 2023; and Hammerath et al., arXiv:1707.06027, 2017)."]}, "run_times": {"this_property": ["r²SCAN relaxation in a fixed cell, 8 runs (96 atoms, 30 k-points, spin-polarised): from 2.9 min (6 steps) to 5.6 min (10 steps) on 16 vCPUs (AMD EPYC), summing to 34 min.", "r²SCAN single point with band energies, 3 runs (96 atoms, 30 k-points, bands at 33 k-points, spin-polarised): 1.7 to 2.7 min each on 16 vCPUs (AMD EPYC), summing to 7.1 min.", "Together these used 11 vCPU-hours."]}}